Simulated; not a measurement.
{"formula": "Mg4RuGa5", "space_group": "I4mm", "property": "plasma frequency and Fermi velocity", "method": {"name": "r²SCAN", "program": "The DFT code and BoltzTraP2 26.3.1", "known_error": "In our tests on 28 metals, its plasma frequencies missed the measured ones by 13% in the median and were mostly too high, most of all in the magnets Fe and FeSn, at 1.7 and 2.6 times the measured."}, "notes": ["BoltzTraP2 interpolated the bands from 120 irreducible k-points. The sums over the Fermi surface are at 300 K, without spin–orbit coupling. The plasma frequency is Drude's, unscreened. All electrons are taken to have one mean free path λ, which isn't calculated. Correlations that make electrons heavier are left out."], "structure": {"cell": {"a": 9.071, "c": 4.655}, "sites": [["Mg", "8d", 0.2989, 0, 0], ["Ru", "2a", 0, 0, 0.272], ["Ga", "2a", 0, 0, 0.7776], ["Ga", "8c", 0.1868, 0.1868, 0.4469]], "relaxed_in": "r²SCAN", "starting_structure": "a calculated one from the Alexandria database"}, "values": {"plasma_frequency_eV": 3.71, "rms_fermi_velocity_1e5_m_per_s": 7.81, "resistivity_times_mean_free_path_1e-16_ohm_m2": 30.7, "lowest_plasma_frequency_eV": 3.39, "highest_plasma_frequency_eV": 4.27, "resistivity_times_mean_free_path_along_best_axis_1e-16_ohm_m2": 24.2, "resistivity_times_mean_free_path_along_worst_axis_1e-16_ohm_m2": 35.6}, "ground_state": {"method": "r²SCAN", "program": "dft", "energy_above_hull_meV_per_atom": 105, "magnetic_order": "none"}, "notes_on_the_results": {"notes": ["The plasma frequency is 3.39 eV in the ab plane and 4.27 along c, with a root mean square of 3.71. On their own k-mesh, these sums have 0.17 states per eV and atom at the Fermi level.", "The resistivity times λ is 35.6 × 10⁻¹⁶ Ω m² in the ab plane and 24.2 along c, with a harmonic mean of 30.7."]}, "run_times": {"this_property": ["r²SCAN single point with band energies (10 atoms, 320 k-points, bands at 48 k-points): 34 s on 4 vCPUs (Intel Xeon).", "r²SCAN single point with band energies, 2 runs (10 atoms, 320 k-points): 22 s (bands at 120 k-points) and 39 s (bands at 320 k-points) on 16 vCPUs (Intel Xeon).", "BoltzTraP2, band interpolation and Boltzmann transport, 2 runs (10 atoms, 5 bands): 7 s (48 irreducible k-points) and 7 s (120 irreducible k-points) on 4 vCPUs (AMD EPYC).", "Together these used 19 vCPU-minutes."]}}